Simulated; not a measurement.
{"formula": "AuSbS3", "space_group": "P2_1/c", "property": "relaxed structure and formation energy", "method": {"name": "r²SCAN+rVV10", "program": "dft", "known_error": "On crystals of molecules or chains in our tests, it missed measured formation enthalpies by 0.07 eV per atom and volumes by 3% on average. Its competing phases and elements may have used any of our builds. Put on one zero, their energies agreed within 0.13 meV per atom in nine of ten, but about one magnetic run in fifty ended in another state."}, "notes": ["A learned potential took the relaxation's first steps, and DFT finished it. No distortion of lower symmetry was looked for, except any that an order of spins or orbitals brings, so the crystal may be unstable against one.", "The values with spin–orbit coupling rest on a further run, with no atom moved. All the others leave it out.", "The hull is built from a list of measured and predicted phases of these elements, in the same method. Most of those were relaxed by a learned potential and then loosely by DFT, which in a few left the potential's cell as it was.", "In our tests the cohesive energies of 22 transition metals missed by 0.4 eV per atom on average, and a compound carries its elements' errors in proportion.", "A label such as S1 counts that element's sites, in the structure's order.", "The formation energy is relative to fcc Au, rhombohedral Sb and orthorhombic S₈.", "Our list of phases has no other structure of this formula, so none was compared.", "Without spin–orbit coupling, a narrow gap in r²SCAN+rVV10 of a compound of Sb, Te, Hg or Tl can be too wide as well as too narrow."], "structure": {"cell": {"a": 8.609, "b": 6.119, "c": 11.309, "beta": 119.13}, "sites": [["Au", "4e", 0.0942, 0.229, 0.1038], ["Sb", "4e", 0.2785, 0.7225, 0.2757], ["S", "4e", 0.0126, 0.0321, 0.3298], ["S", "4e", 0.1989, 0.5964, 0.5476], ["S", "4e", 0.38, 0.1412, 0.7508]], "relaxed_in": "r²SCAN+rVV10", "before_relaxation": {"source": "a calculated one from the Alexandria database", "space_group": "P2_1/c", "cell": {"a": 8.561, "b": 6.245, "c": 12.139, "beta": 117.72}, "sites": [["Au", "4e", 0.0897, 0.2255, 0.0996], ["Sb", "4e", 0.2622, 0.7173, 0.2571], ["S", "4e", 0.0248, 0.0224, 0.3392], ["S", "4e", 0.1991, 0.596, 0.5484], ["S", "4e", 0.3721, 0.1403, 0.738]]}}, "values": {"formation_energy_eV_per_atom": -0.107, "energy_above_hull_meV_per_atom": 88, "cohesive_energy_eV_per_atom": 3.28, "band_gap_eV": 0.89, "gap_is_direct": false, "least_direct_gap_eV": 0.94, "density_g_per_cm3": 5.3, "volume_Å3_per_atom": 26.02, "magnetic_order": "none", "formation_energy_with_spin_orbit_eV_per_atom": -0.113, "band_gap_with_spin_orbit_eV": 0.91, "least_direct_gap_with_spin_orbit_eV": 0.96, "dimensions_of_bonding": 1, "is_polar": false, "nearest_neighbours_Å": {"Au–S": 2.34, "Sb–S": 2.46}, "neighbours": {"Au": "6 S (4 at 2.34 to 2.40 and 2 at 3.18 to 3.20 Å) [AuS₄ square, angles 86 to 94°]", "Sb": "5 S (3 at 2.46 to 2.58 and 2 at 3.21 to 3.25 Å) [distorted SbS₃ trigonal pyramid; 1 more S at 3.55 Å]", "S1": "3 Au (1 at 2.35, 1 at 3.18 and 1 at 3.20 Å) and 2 Sb at 2.48 and 3.25 Å", "S2": "2 Au at 2.39 and 2.40 Å and 1 Sb at 2.58 Å", "S3": "1 Au at 2.34 Å and 2 Sb at 2.46 and 3.21 Å"}, "shortest_distances_of_other_pairs_Å": {"Au–Au": 3.51, "Au–Sb": 3.52}, "lowest_mixture_of_other_formulas": [{"formula": "Sb2S3", "space_group": "Pnma", "share_of_atoms": 0.5, "formation_energy_eV_per_atom": -0.319, "structure_is_from": "the Materials Project"}, {"formula": "AuS", "space_group": "C2/m", "share_of_atoms": 0.4, "formation_energy_eV_per_atom": -0.089, "structure_is_from": "our own calculations"}, {"formula": "S", "share_of_atoms": 0.1}], "energy_above_that_mixture_meV_per_atom": 88}, "notes_on_the_results": {"notes": ["Through its 6 S, Au shares edges with 2 Au and 4 Sb, and corners with 4 Au (Au–S–Au 125 to 146°) and 2 Sb. Through its 5 S, Sb shares edges with 4 Au, and corners with 2 Au and 4 Sb (Sb–S–Sb 130 to 145°).", "The strongest bonds, judged by their lengths, form chains, and the shortest contact between those is Au–S at 3.20 Å.", "No moments survive from a start with parallel spins.", "The band gap is indirect, from Γ to a point near k = (0.16, 0, −0.31). At their nearest, the two edges' k-points lie 0.18 Å⁻¹ apart. The least direct gap lies at a point near k = (0.12, 0.03, −0.24). Here k is in the reciprocal axes of the conventional cell."]}, "run_times": {"relaxation_and_ground_state": ["The learned potential PET-MAD, first guess at the structure, which DFT may not use (20 atoms): 12 s on 4 vCPUs (AMD EPYC).", "r²SCAN+rVV10 single point, 2 runs (20 atoms): 12 s (24 k-points, spin-polarised) and 14 s (96 k-points) on 16 vCPUs (AMD EPYC).", "r²SCAN+rVV10 single point (20 atoms, 24 k-points): 19 s on 4 vCPUs (AMD EPYC).", "r²SCAN+rVV10 relaxation, 3 runs (20 atoms): from 10 s (72 k-points, 2 steps) to 21 s (36 k-points, 5 steps) on 16 vCPUs (AMD EPYC), summing to 52 s.", "r²SCAN+rVV10 single point with band energies, 3 runs (20 atoms, 50 k-points): from 14 s (bands at 34 k-points) to 26 s (bands at 98 k-points) on 16 vCPUs (AMD EPYC), summing to 55 s.", "r²SCAN+rVV10+SOC single point with band energies (20 atoms, 24 k-points, bands at 16 k-points): 30 s on 16 vCPUs (AMD EPYC).", "Together these used 46 vCPU-minutes."]}}